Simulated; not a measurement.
{"formula": "HgZnTe2", "space_group": "P-4m2", "property": "point defect", "of": {"defect": "N on Te's site"}, "method": {"name": "HSE06 supercell at one k-point, with the atoms held where r²SCAN+rVV10 left them after a search in PBEsol, and corrected for its size", "program": "VASP 6.6.1, with our DFT code for the band gap and the permittivities, and pydefect 0.10.1 for the correction"}, "notes": ["Charges from +1 to −1 were calculated, in a supercell of 48 atoms whose images lie 11.8 Å apart. There, at one mean-value k-point, away from Γ, VASP relaxed ten defect structures with PBEsol, and then, with r²SCAN+rVV10, the best at each charge that the defect held. A relaxation stops, often at its first step in the second functional, once it is predicted to gain under 4 meV more in the first or 8 meV in the second, and that gain is counted. One that runs out of steps may have up to 50 meV left. The size correction (after Kumagai and Oba) uses a static permittivity of 14.2 to 17.1 by axis. Across a direct gap of only 0.54 eV that permittivity may be too large, and so the correction too small.", "Only the nearest neighbours are listed, so longer bonds may be left out.", "A shallow level's depth isn't the hybrid's own, since the model takes its mass and permittivity from the study in r²SCAN.", "The remaining notes are on the crystal's structure and ground state.", "The ground state's two gaps alone don't show whether spin–orbit coupling has inverted the bands.", "Without spin–orbit coupling, a narrow gap in r²SCAN+rVV10 of a compound of Sb, Te, Hg or Tl can be too wide as well as too narrow.", "With spin–orbit coupling a gap in r²SCAN+rVV10 is usually too narrow, unless the bands are inverted, so it needn't be nearer the real one than the gap without."], "structure": {"cell": {"a": 4.439, "c": 6.341}, "sites": [["Hg", "1a", 0, 0, 0], ["Zn", "1c", 0.5, 0.5, 0.5], ["Te", "2g", 0, 0.5, 0.2717]], "relaxed_in": "r²SCAN+rVV10", "starting_structure": "a calculated one from the Materials Project"}, "values": {"host_band_gap_eV": 0.97, "stable_charges": [0, -1], "transition_levels": [{"charges": "0/-1", "above_valence_band_eV": 0.02, "below_conduction_band_eV": 0.95, "kind": "shallow acceptor"}]}, "ground_state": {"method": "r²SCAN+rVV10", "program": "our DFT code", "energy_above_hull_meV_per_atom": 11, "magnetic_order": "none"}, "notes_on_the_results": {"notes": ["VASP then ran HSE06 on three of the defect's structures and on the perfect cell, with the atoms held. Those are the states that were stable in r²SCAN or might become so, and the hybrid hasn't tested any other charge. The valence-band top is the perfect cell's highest level, moved by r²SCAN's step from its k-point to the true top, and the gap of 1.0 eV is HSE06's by our DFT code. These values leave out spin–orbit coupling, which narrows the ground state's gap by 0.25 eV.", "As the Fermi level rises through the gap, the defect's charge goes from 0 to −1. (0/−1) is shallow: no deeper state of its hole was found, and a hydrogen-like model with a calculated band mass of 0.4 free-electron masses binds it by roughly 0.021 eV. No positive state was found to be stable in the gap.", "Counting from the valence-band top, the study from r²SCAN+rVV10's energies, in the same gap, has (0/−1) shallow, about 0.021 eV from the valence-band top by a hydrogen-like model.", "At a charge of −1, it has 2 Zn at 1.97 Å and 2 Hg at 2.24 Å, where Te had 2 Zn at 2.65 Å and 2 Hg at 2.81 Å.", "The remaining notes are on the crystal's structure and ground state.", "Another structure of this formula, one built by analogy in space group I-42d, lies 8 meV per atom below the crystal."], "on_the_method": {"known_error": "Only two deep acceptors' levels were checked, which were 0.06 and 0.13 eV deeper than measured."}}, "run_times": {"this_property": ["Our DFT code, r²SCAN single point, 2 runs (4 atoms): 7 s (72 k-points) and 8 s (294 k-points) on 4 vCPUs (AMD EPYC).", "Our DFT code, r²SCAN single point with band energies, 2 runs (4 atoms, 245 k-points): 7 s (bands at 3 k-points) and 15 s (bands at 100 k-points) on 4 vCPUs (AMD EPYC).", "Our DFT code, HSE06 single point (4 atoms, 108 k-points): 26 s on 16 vCPUs (Intel Xeon).", "Our DFT code, r²SCAN single point with band energies (4 atoms, 245 k-points, bands at 4 k-points): 8 s on 4 vCPUs (Intel Xeon).", "Our DFT code, r²SCAN DFPT Γ-point phonons, permittivity and Born charges with their ground state (4 atoms, 294 k-points, further k-points of its own for the field's response): 88 s on 16 vCPUs (Intel Xeon).", "pydefect, finite-size charge corrections, 10 runs: 3 to 4 s each on 4 vCPUs (Intel Xeon), summing to 35 s.", "Its runs, timed or not, include those on the perfect crystal, and the semilocal search for the defect's structures."]}}